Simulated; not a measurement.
{"formula": "CsYVBr6", "space_group": "P312", "property": "electric field gradients and quadrupole couplings", "method": {"name": "r²SCAN+U+rVV10 (U = 1 eV on V)", "program": "dft", "known_error": "In our tests on 74 crystals, none a known magnet or with a U, 83 quadrupole couplings lay typically 10% from the measured ones, but small ones can be far off, and in four salts with nearly degenerate d orbitals Fe's Mössbauer splittings were mostly 1.6 to 3 times too large."}, "notes": ["The gradients are for atoms at rest. Vzz is the tensor's principal value of largest size. A coupling is the size of eQVzz/h, for the isotope's tabulated quadrupole moment Q (Stone, IAEA, INDC(NDS)-0833, 2021).", "The gradients are those of the magnetic state, whose order, uneven filling of the orbitals or slight distortion can give a site a gradient or an asymmetry that the structure's symmetry forbids. Where it makes a site's atoms differ, the largest is given. An NQR line leaves out the hyperfine field of that order, which would split it.", "The remaining notes are on the crystal's structure and ground state.", "In our tests on five chlorides and bromides, the gap in r²SCAN with a U was up to 1.5 eV too narrow.", "r²SCAN+U+rVV10 can choose the wrong magnetic order, or give one to a crystal that really has none."], "caution": "The crystal's structure or ground state is in some doubt; see the notes after the results.", "structure": {"cell": {"a": 6.955, "c": 8.186}, "sites": [["Cs", "1a", 0, 0, 0], ["Y", "1d", "1/3", "2/3", 0.5], ["V", "1f", "2/3", "1/3", 0.5], ["Br", "6l", 0.3685, 0.0146, 0.3083]], "relaxed_in": "r²SCAN+U+rVV10 (U = 1 eV on V)", "starting_structure": "a calculated one from the Alexandria database"}, "values": {"sites": {"Cs": {"Vzz_1e21_V_per_m2": -6.23, "asymmetry": 0.0, "isotope": "133Cs", "quadrupole_coupling_size_MHz": 0.516, "highest_NQR_line_MHz": 0.111}, "Y": {"Vzz_1e21_V_per_m2": 0.69, "asymmetry": 0.0}, "V": {"Vzz_1e21_V_per_m2": -0.171, "asymmetry": 0.0, "isotope": "51V", "quadrupole_coupling_size_MHz": 0.215, "highest_NQR_line_MHz": 0.046}, "Br": {"Vzz_1e21_V_per_m2": -11.7, "asymmetry": 0.48, "Vzz_axis": "at 87° to its shortest bond (to V)", "isotope": "79Br", "quadrupole_coupling_size_MHz": 87.4, "highest_NQR_line_MHz": 45.3}}}, "ground_state": {"method": "r²SCAN+U+rVV10", "program": "dft", "energy_above_hull_meV_per_atom": 51, "magnetic_order": "ferromagnetic", "kind_of_order_is_decided_in_this_method": false}, "notes_on_the_results": {"notes": ["By Löwdin's projections, Br's p orbital along the axis of Vzz holds 1.89 electrons, and the two across it 1.78 each on average. These counts move charge from anions to cations, so they compare only between sites with like neighbours, and to about 0.03 electron. In our tests an imbalance of under 0.2 electron followed the gradient poorly.", "The remaining notes are on the crystal's structure and ground state.", "The magnetic order is undecided, since the lowest states are too close to rank with confidence."]}, "run_times": {"this_property": ["r²SCAN+U+rVV10 single point with electric field gradients (9 atoms, 150 k-points, spin-polarised): 12 s on 16 vCPUs (AMD EPYC).", "r²SCAN+U+rVV10 single point (9 atoms, 150 k-points, spin-polarised): 54 s on 16 vCPUs (Intel Xeon).", "Together these used 18 vCPU-minutes."]}}